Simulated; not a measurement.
{"formula": "YAl3(BO3)4", "space_group": "R32", "property": "sound speeds, the Debye temperature, and rough estimates of the thermal conductivity", "method": {"name": "Christoffel's equation for sound, starting from the crystal as relaxed in revTPSS", "program": "VASP 6.6.1", "run_in": "revTPSS", "by_quantity": ["Debye temperature, longitudinal speed of sound, transverse speed of sound: revTPSS, from the elastic constants"], "in_general": "The elastic constants, from strained cells in the ground state's own method, give the speeds and the Debye temperature. Cahill's model gives the conductivity of a glass, and Slack's formula a rough one for the crystal, with no scattering calculated and the anharmonicity guessed from Poisson's ratio. In our test on 51 measured crystals, with r²SCAN's elastic constants, Slack's was typically off by a factor of 2.6, either way. The ground state's own program gives the stresses. Our own scripts fit the elastic constants to them, and apply the published formulas."}, "structure": {"cell": {"a": 9.322, "c": 7.234}, "sites": [["Y", "3a", 0, 0, 0], ["Al", "9d", 0.4445, 0, 0], ["B", "3b", 0, 0, 0.5], ["B", "9e", 0.5569, 0, 0.5], ["O", "9e", 0.1488, 0, 0.5], ["O", "9e", 0.4085, 0, 0.5], ["O", "18f", 0.0328, 0.8161, 0.1881]], "relaxed_in": "revTPSS", "starting_structure": "a calculated one from the Materials Project"}, "values": {"longitudinal_sound_speed_of_a_polycrystal_in_km/s": 9.07, "shear_sound_speed_of_a_polycrystal_in_km/s": 4.74, "Debye_mean_of_the_sound_speeds_in_km/s": 5.22, "highest_sound_speed_in_any_direction_in_km/s": 10.38, "lowest_sound_speed_in_any_direction_in_km/s": 3.76, "acoustic_impedance_of_a_polycrystal_in_MRayl": 33.6, "Debye_temperature_from_the_elastic_constants_in_K": 746, "least_lattice_thermal_conductivity_at_300_K_by_Cahill's_model_in_W/(m_K)": 1.61, "lattice_thermal_conductivity_at_300_K_by_Slack's_formula_in_W/(m_K)": 7.1}, "notes_on_the_results": {"notes": ["Sound, from the elastic constants by VASP's revTPSS: in a polycrystal 9.07 km/s lengthwise and 4.74 in shear, from a bulk modulus of 194 GPa, a shear modulus of 83.1 GPa and a density of 3.71 g/cm³. Its acoustic impedance is 33.6 MRayl.", "The three waves' speeds in km/s are 10.27, 5.46 and 3.76 along a; 8.32, 4.35 and 4.35 along c. Over all directions they range from 3.76 to 10.38.", "Debye temperature: 746 K, from a mean speed of 5.22 km/s, which is over the single crystal's directions and weights the slowest waves most.", "Cahill's model gives 1.61 W/(m K) at 300 K for the conductivity that its lattice would have as a glass, which is roughly the least that it could have.", "Slack's formula gives 7.1 W/(m K) at 300 K, for 20 atoms in the primitive cell and a Grüneisen parameter of 1.85, which is only guessed from Poisson's ratio, 0.31. No scattering of phonons was calculated."]}, "run_times": {"this_calculation": ["The learned potential PET-OMat, finite-difference Hessian to precondition DFT's relaxation, 5 runs (20 atoms): 10 to 14 s each on 4 vCPUs (AMD EPYC), summing to 66 s.", "VASP, revTPSS relaxation in a fixed cell for the elastic constants, 5 runs (20 atoms, 100 k-points): from 1.9 min (2 steps) to 5.5 min (3 steps) on 16 vCPUs (AMD EPYC), summing to 21 min.", "Together these used 5.6 vCPU-hours."]}}